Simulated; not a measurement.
{"formula": "SnTe2Se6", "space_group": "C2/m", "property": "one free layer's structure and bands, and the energy to peel it off the crystal", "method": {"name": "r²SCAN+rVV10, with HSE06 for the gap that is marked so", "program": "dft", "known_error": "In our tests its exfoliation energies lay within the wide scatter of measurements for three crystals and 35% under the one measurement for a fourth, the gaps of 11 monolayers were on average a fifth narrower than tunnelling spectra give on a substrate (which itself narrows them), and the ionisation energies of three dichalcogenides were within 0.15 eV of the usual values on a substrate, so that with the narrow gaps their affinities came out 0.4 to 0.6 eV too large, while wide-gap BN's ionisation energy was 1.5 eV too small. Those tests were all without HSE06."}, "notes": ["Here k is in the reciprocal vectors of the layer's cell.", "The layer's other figures leave out spin–orbit coupling.", "The shortest contact between the crystal's layers is Se–Se.", "The layer was relaxed with about 14 Å of vacuum between its images, keeping its symmetry, and wasn't tested for distortions or unstable vibrations. Its cell is converged to about 0.3% by its stress, with any steps made between relaxations in fixed cells.", "The space group and the ground state are the bulk crystal's, as are the sizes of the errors in the later notes, though their warnings about the method hold for the layer too."], "caution": "Some of these results are doubtful; see the notes after them.", "structure": {"free_layer": {"layer_group_in_its_standard_setting": "c2/m11", "cell": {"a": 3.891, "b": 10.293, "gamma": 100.9}, "columns": ["element", "x", "y", "height_Å"], "atoms": [["Sn", 0.0, 0.0, 0.0], ["Te", 0.6661, 0.3322, -0.008], ["Te", 0.3339, 0.6678, 0.008], ["Se", 0.2211, 0.4423, -1.681], ["Se", 0.8932, 0.7864, -1.627], ["Se", 0.5527, 0.1055, -1.589], ["Se", 0.4473, 0.8945, 1.589], ["Se", 0.1068, 0.2136, 1.627], ["Se", 0.7789, 0.5577, 1.681]], "relaxed_in": "r²SCAN+rVV10"}, "bulk_crystal": {"cell": {"a": 16.757, "b": 3.902, "c": 7.707, "beta": 102.26}, "sites": [["Sn", "2a", 0, 0, 0], ["Te", "4i", 0.3341, 0, 0.6674], ["Se", "4i", 0.1657, 0, 0.0696], ["Se", "4i", 0.1604, 0, 0.5912], ["Se", "4i", 0.504, 0, 0.7532]], "relaxed_in": "r²SCAN+rVV10", "starting_structure": "a calculated one from the Alexandria database"}}, "values": {"exfoliation_energy_meV_per_Å2": 18.6, "exfoliation_energy_meV_per_atom": 82, "layer_band_gap_eV": 0.71, "layer_gap_is_direct": false, "layer_least_direct_gap_eV": 0.94, "layer_valence_top_at": "a point near k = (0.08, 0.46)", "layer_conduction_bottom_at": "Γ", "layer_band_gap_hse06_eV": 0.98, "layer_band_gap_with_spin_orbit_eV": 0.69, "layer_ionisation_energy_eV": 5.64, "layer_electron_affinity_eV": 4.93, "layer_magnetic_order": "none", "layer_thickness_between_outermost_nuclei_Å": 3.36, "layer_strain_when_freed_percent": {"least": -0.3, "greatest": 0.0}, "layer_spacing_in_the_crystal_Å": 6.24, "shortest_contact_between_layers_Å": 3.67}, "ground_state": {"method": "r²SCAN+rVV10", "program": "dft", "energy_above_hull_meV_per_atom": 14, "magnetic_order": "none"}, "notes_on_the_results": {"notes": ["Where the edges lie is less sure than the gap, since other valleys may come close.", "In HSE06, by the DFT code, at the same positions and without spin–orbit coupling, the layer's gap is 0.98 eV, indirect by 0.24 eV. The crystal's gap in HSE06 is 0.60 eV.", "In the DFT code's r²SCAN+rVV10, the layer's gap is 0.69 eV with spin–orbit coupling and 0.71 eV without.", "The remaining notes are on the crystal's structure and ground state.", "In r²SCAN+rVV10, a gap as narrow as this crystal's is often half the real one, or less."]}, "run_times": {"this_property": ["r²SCAN+rVV10 single point, 9 runs (9 atoms): from 12 s (20 k-points) to 31 s (144 k-points) on 4 vCPUs (AMD EPYC), summing to 3.5 min.", "r²SCAN+rVV10 single point (9 atoms, 144 k-points): 8 s on 16 vCPUs (AMD EPYC).", "r²SCAN+rVV10 relaxation in a fixed cell, 4 runs (9 atoms, 24 k-points, cell with vacuum): from 9 s (4 steps) to 12 s (5 steps) on 16 vCPUs (AMD EPYC), summing to 42 s.", "r²SCAN+rVV10 single point with band energies, 4 runs (9 atoms, 24 k-points, cell with vacuum): from 12 s (bands at 28 k-points) to 15 s (bands at 55 k-points) on 16 vCPUs (AMD EPYC), summing to 51 s.", "HSE06 single point with band energies (9 atoms, 20 k-points, bands at 3 k-points): 43 s on 32 vCPUs (AMD EPYC).", "HSE06 single point with band energies (9 atoms, 80 k-points, bands at 6 k-points): 45 s on 16 vCPUs (AMD EPYC).", "r²SCAN+rVV10+SOC single point with band energies (9 atoms, 20 k-points, bands at 12 k-points): 22 s on 16 vCPUs (AMD EPYC).", "Together these used 82 vCPU-minutes."]}}